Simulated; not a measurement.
{"material": "amorphous SiO₂/largely crystalline HfO₂ with an oxide layer of 50% Cs and 50% Sc", "family": "dipole layers between amorphous silica and largely crystalline hafnia", "design": {"dopant": "Cs", "codopant": "Sc", "share": 50}, "added_cations_1e14_per_cm2": {"Cs": 3.63, "Sc": 3.63}, "method": "Learned potentials made this structure. NEP89 quenched the two films, and PET-MAD relaxed them, and then, with every mass set to 25 u, melted the middle of the stack at 5000 K, held it at 3200 K for 4.5 ps, cooled it to 1400 K in 9 ps and then to 100 K, and relaxed it. r²SCAN at 500 eV (PAW, Γ point, dipole correction) then relaxed it for up to 12 steps, towards 0.12 eV/Å. Atoms tagged 0 stayed where the potentials put them, and those tagged 2 moved as one body. The undoped stacks' and crystalline oxides' values were calculated beforehand in the DFT code, with the same PAW files. A threshold shift is the vacuum step of a blank, which is the same stack with a layer of HfO₂, less this stack's.", "check_against_measurements": "This method missed its check: for six elements, differences between mean shifts were 0.32 V off, where 0.25 was allowed and predicting no change gives 0.44. That supports a large change's direction, and not its size. The other quantities are unchecked. No measured shift was compared for Cs. Measured with Sc alone, in other stacks: −0.05 V for a whole film of its oxide, with fixed charge taken out (Adachi et al., ECS Transactions 11(4), 157, 2007).", "limits": "There is no silicon channel, gate metal or fixed charge, and the layer was put at the interface by hand. The potentials have no explicit long-range electrostatics. PET-MAD's energies favour large dipoles more than r²SCAN's do, so it probably exaggerates differences between layers. The slab's free faces can set its gap. The melt's height is fixed by an assumed volume for each oxide, which the added thickness mostly repeats.", "note": "This is one small glass. Its step scatters from glass to glass by 0.6 to 1.2 V, depending on the layer, so only the mean of many is a prediction. A state's shares are as the DFT code divides it among the atoms, and another division would give other shares.", "zero_of_the_shifts": "The blank only adds HfO₂ to HfO₂, which should shift nothing, yet its vacuum step lies 0.26 ± 0.05 V from that of the stack with no layer, for an unknown cause. So the zero of these shifts is unsure by about that much, and those from the blank were mostly more negative than the measured ones.", "threshold_shift_of_all_cells_V": {"mean": -1.004, "standard_error": 0.094, "cells": 127, "mean_from_the_stack_with_no_layer": -0.738}, "r2SCAN": {"vacuum_step_hafnia_less_silica_eV": -0.708, "slab_gap_eV": 3.888, "highest_filled_state_shares": {"Si": 0.0, "O": 0.94, "Hf": 0.06, "Sc": 0.0, "Cs": 0.0}, "lowest_empty_state_shares": {"Si": 0.0, "O": 0.39, "Hf": 0.58, "Sc": 0.03, "Cs": 0.0}, "threshold_shift_V": -0.711, "largest_force_left_eV_per_angstrom": 0.328, "dopants": {"Cs": {"effective_coordination_number": 6.89, "oxygen_bond_angstrom": 3.267, "share_of_its_oxygens_on_Si": 0.92, "share_of_its_oxygens_on_Hf": 0.24}, "Sc": {"effective_coordination_number": 4.92, "oxygen_bond_angstrom": 2.072, "share_of_its_oxygens_on_Si": 0.57, "share_of_its_oxygens_on_Hf": 0.62}}, "Si_O_Si_bridges": 39, "oxygens_on_one_Si": 17, "O_O_bonds": 0}, "structure_from_the_learned_potentials": {"cell_angstrom": [10.5, 10.5, 30.0], "elements": "Si O O Si Si Si Si O O Si Si O Si O O O O O O Si O O Si O O O O Si O Si O Si O O O O O O Si O O O Si O Si O Si Si O Si O Si Si O O Si O O O O O O O Si O Si O O O O O O O O O Hf Hf Hf O O O Hf O Hf O Hf O Hf Hf Hf O O O Hf O O Hf Hf O O Hf Hf O O O Hf O O Hf O O Hf O O O O O Hf Hf O O Hf O O Hf O O Hf Hf O O O O O O O O O O O Hf O O O O O O Sc Sc Sc O O O O Cs O Cs Sc Cs Cs", "tags": "0001100000110101011101100110010111110111010011111000110111100100101010101212122222122221221121121121212111221112112121221122122221112112112111221111111111111111", "positions_angstrom": [[0.76, 0.581, 6.122], [4.452, 4.374, 8.288], [8.65, 3.185, 7.011], [3.458, 7.607, 15.85], [9.064, 3.125, 10.258], [4.683, 7.5, 6.821], [5.706, 1.906, 6.214], [0.191, 9.733, 6.829], [2.17, 0.05, 5.47], [8.631, 1.666, 6.422], [6.331, 7.352, 10.727], [5.089, 6.169, 10.404], [9.533, 9.768, 7.971], [8.164, 10.462, 13.79], [4.379, 6.017, 6.209], [10.159, 1.936, 10.322], [1.183, 1.844, 7.047], [0.398, 10.386, 11.95], [8.876, 3.896, 11.672], [7.088, 0.903, 10.522], [5.341, 3.475, 5.95], [5.975, 0.139, 9.616], [7.548, 3.996, 12.649], [3.704, 10.429, 7.725], [3.813, 7.754, 8.177], [6.028, 0.503, 14.628], [4.675, 5.646, 12.97], [9.352, 4.511, 7.615], [2.787, 3.875, 6.311], [6.184, 4.432, 16.582], [4.206, 8.718, 5.831], [7.331, 10.083, 15.244], [10.364, 9.919, 9.344], [7.604, 5.238, 13.612], [8.112, 0.475, 16.325], [6.304, 0.979, 11.954], [7.197, 1.58, 5.672], [6.839, 7.485, 12.193], [3.585, 3.389, 9.375], [6.254, 4.062, 11.614], [8.646, 0.603, 7.664], [3.905, 1.796, 9.621], [1.56, 3.396, 7.259], [2.054, 3.38, 8.804], [4.005, 7.522, 9.82], [2.966, 9.082, 16.282], [4.876, 4.921, 11.593], [1.102, 6.255, 16.455], [5.257, 8.481, 10.24], [7.62, 7.162, 7.97], [9.89, 1.242, 5.429], [4.726, 0.668, 8.755], [6.991, 1.071, 13.419], [2.108, 6.865, 15.302], [8.622, 8.436, 7.967], [10.044, 0.312, 10.724], [7.378, 6.941, 9.557], [4.069, 6.808, 17.196], [7.531, 2.596, 13.516], [9.582, 4.357, 9.211], [0.354, 4.46, 6.98], [2.715, 7.562, 10.651], [4.675, 0.869, 5.495], [4.265, 4.461, 6.664], [8.399, 0.001, 10.781], [3.661, 10.243, 6.099], [3.703, 4.082, 10.833], [8.454, 5.859, 7.386], [4.789, 4.002, 15.952], [5.608, 1.663, 7.832], [7.632, 2.35, 9.948], [6.298, 7.531, 7.083], [2.458, 5.668, 19.937], [6.517, 1.688, 24.569], [7.622, 3.653, 16.605], [5.079, 1.687, 23.043], [6.105, 7.633, 17.327], [10.334, 5.182, 23.039], [6.191, 10.436, 22.756], [8.962, 5.181, 24.507], [3.665, 6.942, 22.564], [10.329, 1.686, 23.04], [9.752, 5.394, 18.676], [5.077, 8.688, 23.049], [3.663, 10.44, 22.561], [7.664, 10.435, 24.141], [8.924, 3.427, 22.556], [4.004, 6.999, 20.41], [7.667, 6.934, 24.141], [7.668, 3.432, 24.139], [9.696, 2.493, 18.215], [6.68, 5.931, 16.046], [3.706, 8.692, 24.521], [9.347, 3.846, 20.103], [4.752, 5.033, 20.956], [8.917, 6.937, 22.556], [9.105, 10.109, 20.43], [5.757, 10.472, 19.499], [1.265, 8.687, 24.568], [7.588, 5.134, 20.499], [2.414, 6.937, 24.146], [5.847, 3.465, 19.88], [6.2, 3.435, 22.748], [1.409, 0.697, 17.437], [1.772, 4.892, 16.981], [2.718, 3.632, 20.627], [0.951, 3.434, 22.748], [6.523, 5.183, 24.569], [2.078, 9.446, 18.0], [9.741, 8.06, 20.376], [5.84, 9.465, 17.804], [2.416, 3.434, 24.142], [3.606, 10.269, 19.014], [4.61, 8.892, 20.985], [0.944, 6.936, 22.755], [2.257, 8.161, 19.945], [0.942, 10.438, 22.755], [7.732, 7.089, 20.169], [2.412, 10.438, 24.145], [8.958, 8.687, 24.511], [7.948, 0.265, 19.048], [0.791, 1.612, 19.127], [3.707, 1.687, 24.517], [3.672, 3.433, 22.56], [7.812, 1.84, 17.766], [6.192, 6.938, 22.757], [1.271, 5.184, 24.568], [10.328, 8.687, 23.041], [5.083, 5.184, 23.044], [0.945, 3.547, 19.742], [5.817, 4.676, 18.162], [7.69, 2.836, 19.645], [8.914, 10.437, 22.554], [9.91, 1.606, 20.834], [2.287, 1.612, 20.635], [6.518, 8.686, 24.571], [5.725, 7.133, 19.371], [7.295, 9.048, 20.638], [1.265, 1.69, 24.57], [5.286, 1.684, 20.903], [0.661, 6.655, 19.66], [3.8, 3.367, 19.048], [3.711, 5.186, 24.513], [8.957, 1.681, 24.514], [10.372, 5.379, 21.054], [5.886, 1.731, 18.389], [7.169, 8.509, 15.498], [6.151, 6.627, 13.987], [2.733, 10.124, 20.789], [3.65, 4.641, 17.489], [4.693, 7.701, 14.858], [0.61, 10.12, 19.646], [7.934, 7.192, 18.124], [10.131, 6.063, 15.822], [3.348, 9.766, 12.801], [1.036, 7.408, 17.687], [0.667, 6.946, 9.104], [8.685, 5.609, 17.02], [0.067, 1.889, 14.926], [9.747, 7.831, 13.276]]}, "structure_after_r2SCAN": {"cell_angstrom": [10.5, 10.5, 30.0], "elements": "Si O O Si Si Si Si O O Si Si O Si O O O O O O Si O O Si O O O O Si O Si O Si O O O O O O Si O O O Si O Si O Si Si O Si O Si Si O O Si O O O O O O O Si O Si O O O O O O O O O Hf Hf Hf O O O Hf O Hf O Hf O Hf Hf Hf O O O Hf O O Hf Hf O O Hf Hf O O O Hf O O Hf O O Hf O O O O O Hf Hf O O Hf O O Hf O O Hf Hf O O O O O O O O O O O Hf O O O O O O Sc Sc Sc O O O O Cs O Cs Sc Cs Cs", "tags": "0001100000110101011101100110010111110111010011111000110111100100101010101212122222122221221121121121212111221112112121221122122221112112112111221111111111111111", "positions_angstrom": [[0.76, 0.581, 6.122], [4.452, 4.374, 8.288], [8.65, 3.185, 7.011], [3.069, 7.576, 15.74], [9.024, 3.156, 10.264], [4.683, 7.5, 6.821], [5.706, 1.906, 6.214], [0.191, 9.733, 6.829], [2.17, 0.05, 5.47], [8.631, 1.666, 6.422], [6.07, 7.528, 10.677], [4.915, 6.26, 10.361], [9.533, 9.768, 7.971], [7.901, 10.68, 13.739], [4.379, 6.017, 6.209], [10.11, 1.966, 10.402], [1.183, 1.844, 7.047], [0.305, 10.357, 11.974], [8.794, 3.957, 11.669], [7.045, 0.954, 10.472], [5.341, 3.475, 5.95], [5.991, 0.08, 9.578], [7.432, 4.181, 12.594], [3.704, 10.429, 7.725], [3.813, 7.754, 8.177], [5.708, 0.662, 14.462], [4.587, 5.732, 12.924], [9.352, 4.511, 7.615], [2.787, 3.875, 6.311], [5.831, 4.479, 16.405], [4.206, 8.718, 5.831], [6.954, 10.181, 15.084], [10.304, 9.954, 9.376], [7.492, 5.453, 13.524], [7.693, 0.46, 16.272], [6.171, 1.166, 11.836], [7.197, 1.58, 5.672], [6.633, 7.698, 12.124], [3.576, 3.4, 9.371], [6.21, 4.243, 11.498], [8.646, 0.603, 7.664], [3.925, 1.803, 9.624], [1.56, 3.396, 7.259], [2.054, 3.38, 8.804], [3.707, 7.486, 9.785], [2.464, 9.027, 16.144], [4.784, 5.019, 11.541], [0.729, 6.171, 16.384], [4.83, 8.564, 10.35], [7.62, 7.162, 7.97], [9.89, 1.242, 5.429], [4.726, 0.668, 8.755], [6.75, 1.283, 13.336], [1.746, 6.756, 15.214], [8.622, 8.436, 7.967], [9.973, 0.332, 10.741], [7.172, 7.101, 9.538], [3.636, 6.778, 17.11], [7.277, 2.805, 13.499], [9.582, 4.357, 9.211], [0.354, 4.46, 6.98], [2.328, 7.328, 10.418], [4.675, 0.869, 5.495], [4.265, 4.461, 6.664], [8.33, 0.063, 10.826], [3.661, 10.243, 6.099], [3.662, 4.081, 10.836], [8.454, 5.859, 7.386], [4.469, 4.011, 15.734], [5.608, 1.663, 7.832], [7.609, 2.391, 9.889], [6.298, 7.531, 7.083], [1.899, 5.722, 20.038], [6.003, 1.742, 24.45], [7.262, 3.702, 16.478], [4.565, 1.741, 22.924], [5.665, 7.591, 17.347], [9.82, 5.236, 22.92], [5.677, 10.49, 22.637], [8.448, 5.235, 24.388], [3.151, 6.996, 22.445], [9.815, 1.74, 22.921], [9.336, 5.392, 18.57], [4.562, 8.742, 22.93], [3.149, 10.494, 22.442], [7.15, 10.489, 24.022], [8.409, 3.481, 22.437], [3.501, 7.05, 20.314], [7.153, 6.989, 24.022], [7.153, 3.486, 24.02], [9.248, 2.505, 18.088], [6.322, 6.006, 15.958], [3.191, 8.746, 24.402], [8.886, 3.836, 20.015], [4.263, 5.091, 20.842], [8.403, 6.991, 22.438], [8.632, 10.162, 20.316], [5.274, 10.548, 19.342], [0.751, 8.741, 24.449], [7.032, 5.135, 20.382], [1.9, 6.991, 24.027], [5.405, 3.576, 19.777], [5.686, 3.489, 22.629], [0.964, 0.726, 17.282], [1.386, 4.797, 16.893], [2.252, 3.667, 20.509], [0.436, 3.488, 22.629], [6.008, 5.237, 24.45], [1.63, 9.476, 17.872], [9.309, 8.125, 20.343], [5.387, 9.44, 17.698], [1.902, 3.489, 24.023], [3.142, 10.314, 18.87], [4.114, 8.935, 20.864], [0.429, 6.991, 22.636], [1.794, 8.209, 19.77], [0.427, 10.492, 22.636], [7.289, 7.109, 20.18], [1.898, 10.492, 24.026], [8.443, 8.741, 24.392], [7.441, 0.328, 18.967], [0.336, 1.648, 18.978], [3.193, 1.741, 24.398], [3.158, 3.487, 22.441], [7.352, 1.875, 17.649], [5.678, 6.992, 22.639], [0.756, 5.238, 24.449], [9.814, 8.742, 22.922], [4.569, 5.238, 22.925], [0.472, 3.581, 19.643], [5.411, 4.712, 17.98], [7.225, 2.884, 19.487], [8.399, 10.492, 22.435], [9.432, 1.658, 20.712], [1.83, 1.641, 20.481], [6.003, 8.74, 24.452], [5.264, 7.132, 19.318], [6.839, 9.067, 20.536], [0.75, 1.744, 24.451], [4.814, 1.77, 20.77], [0.173, 6.693, 19.585], [3.359, 3.473, 18.926], [3.197, 5.24, 24.394], [8.443, 1.736, 24.395], [9.783, 5.447, 20.938], [5.412, 1.764, 18.221], [6.807, 8.592, 15.23], [6.007, 6.859, 13.924], [2.252, 10.166, 20.661], [3.309, 4.587, 17.273], [4.327, 7.717, 14.79], [0.128, 10.162, 19.484], [7.514, 7.222, 18.109], [9.764, 5.971, 15.739], [3.251, 10.009, 12.698], [0.615, 7.352, 17.573], [-0.37, 6.934, 11.009], [8.281, 5.646, 16.952], [-0.214, 2.567, 15.024], [10.016, 8.781, 14.353]]}, "run_times": ["melt and quench of 2 cells with the learned potential PET-MAD, 64 runs (160 atoms): 2,066 to 4,854 s each on 4 vCPUs (AMD EPYC, Intel Xeon).", "r²SCAN relaxation, 127 runs (160 atoms): 124 to 1,353 s each on 16 vCPUs (AMD EPYC, Intel Xeon).", "HSE06 single point, 4 runs (160 atoms): 469 to 1,361 s each on 16 vCPUs (AMD EPYC, Intel Xeon)."]}